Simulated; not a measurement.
{"formula": "BaMgMnF7", "space_group": "P2_1/c", "property": "orbital make-up of the electronic states", "method": {"name": "r²SCAN+U (U = 1.7 eV on Mn), with Löwdin's projections of the states", "program": "our DFT code", "known_error": "In our tests on eleven compounds of Cr to Ni, VASP's U, which acts on other orbitals than our DFT code's, gave the d states 1 to 9 points more of the valence edge, in one made the lowest empty state another band's, and moved the d states' centre up by up to 0.4 eV and the anion's p down by up to 0.6 in the five where those were compared, while another choice of orbitals often changes a share by 10 to 60% of itself."}, "notes": ["Our DFT code projects the states on free atoms' orbitals, made orthogonal by Löwdin's method, and our own script averages over energy, so counts and shares are approximate.", "A shell's centre is the mean energy of the middle 80% of its filled states, over all its element's atoms, and its marks are the means around their 10% and 90% points. Its count includes its share of the bonds, so a formally empty shell has one too.", "What a shell has below the lowest energy that is counted, as in the 2s bands of N, O and F, is left out, so its count can be short.", "Energies are from the valence-band top, and states are counted down to −12 eV, or −17 for Ba 5p. A shell may have gaps between its marks, so its centre is a mean and needn't be a level. Weight in a distant band can pull a mark far out, and the centre too.", "The U lowers the filled states of the shell that it acts on and raises the empty ones, so these figures depend on its size.", "The shares of the highest filled and the lowest empty state are means over any states that are degenerate with them. Those within 0.3 eV can differ, since a flatter band nearby can outweigh that state.", "The rest of the states lies in shells that aren't named, such as most elements' outer s, or in no orbital, as between the atoms. Most metals' empty p shells aren't projected on, so their neighbours' counts and shares take in part of that weight.", "The empty d shell of Ba is projected on for the shares, and not for the counts.", "The d shell of Ba is wide enough to take in part of the neighbours' states, so its weight in the filled states can be too high.", "These states are calculated without spin–orbit coupling, which would split Ba 5p.", "The remaining notes are on the crystal's structure and ground state.", "In our tests on five chlorides and bromides, the gap in r²SCAN with a U was up to 1.5 eV too narrow. We have tested no fluoride, whose gap may be several eV too narrow.", "r²SCAN+U can choose the wrong magnetic order, or give one to a crystal that really has none."], "caution": "The crystal's structure or ground state is in some doubt; see the notes after the results.", "structure": {"cell": {"a": 5.669, "b": 9.817, "c": 9.404, "beta": 93.68}, "sites": [["Ba", "4e", 0.2283, 0.1846, 0.4988], ["Mg", "4e", 0.1938, 0.6014, 0.3106], ["Mn", "4e", 0.3082, 0.611, 0.6888], ["F", "4e", 0.0239, 0.7225, 0.7576], ["F", "4e", 0.1192, 0.5404, 0.1224], ["F", "4e", 0.1265, 0.0459, 0.1326], ["F", "4e", 0.2426, 0.6861, 0.509], ["F", "4e", 0.3698, 0.0583, 0.8753], ["F", "4e", 0.3842, 0.5431, 0.8642], ["F", "4e", 0.469, 0.7182, 0.2537]], "relaxed_in": "r²SCAN+U (U = 1.7 eV on Mn)", "starting_structure": "a calculated one from the Materials Project"}, "values": {"filled_shells": {"Ba 5p": {"electrons_per_atom": 6.0, "centre_eV": -10.15, "lower_mark_eV": -10.3, "upper_mark_eV": -9.2}, "Mn 3d": {"electrons_per_atom": 4.7, "centre_eV": -3.7, "lower_mark_eV": -5.8, "upper_mark_eV": -0.8}, "F 2p": {"electrons_per_atom": 5.7, "centre_eV": -3.44, "lower_mark_eV": -5.3, "upper_mark_eV": -1.9}}, "shares_within_0.3_eV_of_the_valence_band_top_percent": {"Mn 3d": 52, "F 2p": 45, "the rest": 3}, "shares_within_0.3_eV_of_the_conduction_band_bottom_percent": {"Mn 3d": 64, "F 2p": 31, "Ba 5d": 1, "the rest": 4}, "shares_of_the_highest_filled_state_percent": {"Mn 3d": 50, "F 2p": 47, "the rest": 2}, "shares_of_the_lowest_empty_state_percent": {"Mn 3d": 65, "F 2p": 28, "Ba 5d": 2, "the rest": 5}, "other_spins_edge_below_the_valence_band_top_eV": 1.63, "other_spins_edge_above_the_conduction_band_bottom_eV": 2.19, "top_and_bottom_have_opposite_spins": false}, "ground_state": {"method": "r²SCAN+U", "program": "our DFT code", "energy_above_hull_meV_per_atom": 15, "magnetic_order": "ferromagnetic", "kind_of_order_is_decided_in_this_method": false}, "notes_on_the_results": {"notes": ["The highest energy at which Ba 5p holds most of the states is −9.97 eV, and the next band begins 3.75 eV above that.", "The remaining notes are on the crystal's structure and ground state.", "The magnetic order is undecided, since the lowest states are too close to rank with confidence.", "The gap depends on the order: in r²SCAN+U and on the same k-points, another state, with opposed spins and no net moment, has a gap that is 0.08 eV wider.", "The electrons with a U may settle in several states, and this is the lowest that a search found in this cell."]}, "run_times": {"this_property": ["Our DFT code, r²SCAN+U single point with density of states, 2 runs (40 atoms, 45 k-points, 360-point k-mesh for the density of states, spin-polarised): 3.9 to 9.2 min each on 16 vCPUs (AMD EPYC).", "Of these, the runs added for the analysis of the shells (methods run: r²SCAN+U) used 2.5 vCPU-hours.", "Of these, the runs added for the analysis of the band edges (methods run: r²SCAN+U) used 63 vCPU-minutes.", "A calculation may also rest on runs that weren't added for it."]}}